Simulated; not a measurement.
{"material": "amorphous SiO₂/largely crystalline HfO₂ with an oxide layer of 75% Ca and 25% Na", "family": "dipole layers between amorphous silica and largely crystalline hafnia", "design": {"dopant": "Ca", "codopant": "Na", "share": 25}, "added_cations_1e14_per_cm2": {"Ca": 5.44, "Na": 1.81}, "method": "Learned potentials made this structure. NEP89 quenched the two films, and PET-MAD relaxed them, and then, with every mass set to 25 u, melted the middle of the stack at 5000 K, held it at 3200 K for 4.5 ps, cooled it to 1400 K in 9 ps and then to 100 K, and relaxed it. r²SCAN at 500 eV (PAW, Γ point, dipole correction) then relaxed it for up to 12 steps, towards 0.12 eV/Å. Atoms tagged 0 stayed where the potentials put them, and those tagged 2 moved as one body. The undoped stacks' and crystalline oxides' values were calculated beforehand in the DFT code, with the same PAW files. A threshold shift is the vacuum step of a blank, which is the same stack with a layer of HfO₂, less this stack's.", "check_against_measurements": "This method missed its check: for six elements, differences between mean shifts were 0.32 V off, where 0.25 was allowed and predicting no change gives 0.44. That supports a large change's direction, and not its size. The other quantities are unchecked. No measured shift was compared for Ca. No measured shift was compared for Na.", "limits": "There is no silicon channel, gate metal or fixed charge, and the layer was put at the interface by hand. The potentials have no explicit long-range electrostatics. PET-MAD's energies favour large dipoles more than r²SCAN's do, so it probably exaggerates differences between layers. The slab's free faces can set its gap. The melt's height is fixed by an assumed volume for each oxide, which the added thickness mostly repeats.", "note": "This is one small glass. Its step scatters from glass to glass by 0.6 to 1.2 V, depending on the layer, so only the mean of many is a prediction. A state's shares are as the DFT code divides it among the atoms, and another division would give other shares.", "zero_of_the_shifts": "The blank only adds HfO₂ to HfO₂, which should shift nothing, yet its vacuum step lies 0.26 ± 0.05 V from that of the stack with no layer, for an unknown cause. So the zero of these shifts is unsure by about that much, and those from the blank were mostly more negative than the measured ones.", "threshold_shift_of_all_cells_V": {"mean": -1.138, "standard_error": 0.086, "cells": 128, "mean_from_the_stack_with_no_layer": -0.874}, "r2SCAN": {"vacuum_step_hafnia_less_silica_eV": -2.137, "slab_gap_eV": 2.287, "highest_filled_state_shares": {"O": 0.94, "Si": 0.05, "Hf": 0.0, "Na": 0.0, "Ca": 0.01}, "lowest_empty_state_shares": {"O": 0.4, "Si": 0.0, "Hf": 0.6, "Na": 0.0, "Ca": 0.0}, "threshold_shift_V": 0.276, "largest_force_left_eV_per_angstrom": 0.08, "dopants": {"Ca": {"effective_coordination_number": 3.94, "oxygen_bond_angstrom": 2.293, "share_of_its_oxygens_on_Si": 0.67, "share_of_its_oxygens_on_Hf": 0.39}, "Na": {"effective_coordination_number": 3.71, "oxygen_bond_angstrom": 2.423, "share_of_its_oxygens_on_Si": 0.67, "share_of_its_oxygens_on_Hf": 0.44}}, "Si_O_Si_bridges": 42, "oxygens_on_one_Si": 12, "O_O_bonds": 0}, "structure_from_the_learned_potentials": {"cell_angstrom": [10.5, 10.5, 28.0], "elements": "O O O O Si O Si O O O O O Si O O Si Si Si O Si Si O O O Si O Si O O Si O O O Si O O O O O Si Si O O Si O O O O O Si Si O O O O O O Si Si O Si O O O Si Si O O Si O O Si O Hf Hf O O O O O O O O O O O O Hf O O Hf Hf O O O Hf Hf O O Hf O Hf Hf O Hf Hf Hf Hf O O Hf O Hf O O O O O O O O O O Hf O O O O Hf Hf Hf Hf O O O O Hf O Hf O O Hf O O O O O Na Ca Na Ca O Ca Ca Ca Ca O O O", "tags": "010011110010000101000110111100010010000011101100100010111111000110101101212112222211122112221222111211121121112222121111211121222112122222212111111111111111111", "positions_angstrom": [[7.958, 3.794, 7.389], [5.591, 8.35, 9.966], [5.118, 6.359, 5.089], [9.864, 5.05, 5.838], [4.378, 8.582, 11.188], [0.952, 3.128, 9.621], [4.476, 3.44, 9.874], [6.409, 0.502, 11.845], [9.252, 0.925, 7.541], [0.346, 1.408, 5.408], [7.95, 2.63, 11.593], [6.62, 9.999, 7.403], [1.799, 3.466, 8.352], [5.679, 4.941, 7.178], [5.818, 0.955, 5.23], [0.371, 5.829, 15.582], [1.825, 1.175, 6.085], [4.7, 3.802, 12.768], [1.164, 7.209, 6.296], [4.845, 2.131, 5.781], [5.746, 4.946, 5.545], [6.048, 3.779, 9.445], [6.299, 4.424, 12.743], [1.703, 10.051, 6.091], [4.875, 1.03, 11.586], [5.208, 7.973, 12.413], [9.485, 6.41, 12.816], [8.867, 4.99, 12.133], [5.318, 7.782, 7.419], [0.31, 5.913, 6.87], [3.46, 8.271, 5.744], [3.778, 4.256, 13.946], [8.858, 8.914, 8.57], [5.643, 9.071, 8.352], [2.851, 7.899, 11.077], [2.117, 8.838, 8.169], [7.311, 4.863, 5.081], [4.976, 3.59, 5.029], [1.847, 2.175, 7.373], [2.095, 8.552, 6.571], [9.498, 7.516, 9.159], [0.924, 1.534, 12.238], [7.934, 0.688, 9.749], [9.296, 1.217, 5.911], [9.776, 5.933, 14.376], [3.402, 3.756, 8.745], [4.357, 10.012, 8.67], [9.771, 6.56, 7.896], [8.512, 6.741, 10.119], [6.4, 3.652, 7.862], [5.002, 7.804, 5.819], [8.697, 2.614, 5.335], [0.881, 9.417, 11.918], [8.28, 0.032, 5.362], [10.454, 0.243, 9.902], [9.043, 0.285, 12.134], [4.242, 4.262, 11.256], [9.155, 0.014, 8.873], [7.854, 1.029, 11.317], [0.43, 7.788, 9.879], [6.719, 10.214, 5.766], [3.318, 1.574, 5.507], [5.481, 2.404, 7.291], [4.631, 2.123, 12.776], [0.14, 0.333, 11.596], [8.514, 4.124, 5.893], [3.992, 10.179, 11.519], [6.064, 8.851, 5.141], [7.866, 3.806, 12.704], [8.173, 7.33, 13.002], [1.253, 4.799, 7.603], [1.209, 7.97, 11.263], [6.331, 2.346, 21.147], [8.798, 9.326, 18.776], [7.796, 2.343, 22.54], [10.071, 5.844, 17.057], [7.501, 2.487, 17.138], [1.078, 5.846, 21.15], [1.078, 9.35, 21.147], [1.081, 2.349, 21.157], [9.054, 9.359, 20.949], [3.842, 7.6, 22.906], [6.199, 7.445, 15.42], [0.597, 1.028, 15.345], [10.169, 9.301, 17.273], [6.648, 4.091, 22.969], [3.805, 9.36, 20.951], [0.768, 0.604, 17.223], [7.425, 5.683, 17.155], [3.84, 4.098, 22.917], [5.218, 7.594, 21.441], [7.8, 5.843, 22.539], [5.014, 4.063, 19.332], [1.403, 7.599, 22.959], [9.056, 2.347, 20.958], [5.212, 0.596, 21.439], [6.252, 4.058, 17.72], [4.994, 9.369, 17.242], [7.698, 4.099, 19.144], [10.462, 0.599, 21.442], [1.056, 4.343, 15.557], [6.256, 7.599, 17.396], [3.783, 9.246, 18.826], [6.653, 7.594, 22.965], [3.568, 5.837, 18.859], [6.347, 0.538, 17.132], [7.801, 9.348, 22.536], [3.753, 2.408, 18.842], [10.205, 0.617, 19.222], [2.184, 9.636, 17.615], [2.55, 5.846, 22.536], [6.328, 9.345, 21.151], [2.549, 2.347, 22.544], [9.088, 4.098, 22.913], [10.249, 4.167, 19.259], [1.396, 0.596, 22.968], [6.91, 0.463, 15.286], [2.522, 7.634, 19.086], [2.527, 4.04, 19.161], [10.094, 2.428, 17.308], [9.087, 0.595, 22.914], [10.251, 7.527, 19.224], [4.62, 0.593, 19.29], [8.833, 5.834, 18.777], [6.645, 0.596, 22.965], [2.037, 5.799, 17.551], [3.838, 0.599, 22.913], [1.4, 4.1, 22.971], [10.465, 7.599, 21.437], [8.782, 2.308, 18.833], [1.087, 7.764, 17.643], [10.464, 4.096, 21.445], [7.727, 7.506, 18.966], [9.055, 5.849, 20.953], [9.092, 7.6, 22.906], [3.808, 5.844, 20.953], [2.549, 9.351, 22.534], [3.805, 2.351, 20.959], [5.212, 4.092, 21.444], [2.155, 2.093, 17.638], [6.329, 5.842, 21.154], [1.076, 3.952, 17.726], [5.014, 7.578, 19.22], [5.012, 2.384, 17.287], [8.189, 3.515, 14.218], [0.441, 6.85, 12.234], [1.243, 7.188, 15.616], [9.67, 4.415, 9.871], [6.654, 9.018, 13.937], [3.507, 6.043, 15.31], [2.438, 0.232, 9.167], [7.484, 9.238, 17.229], [8.833, 1.744, 15.305], [7.492, 5.782, 14.908], [6.683, 6.625, 11.215], [1.786, 2.524, 14.063], [4.874, 5.689, 17.305], [4.489, 1.841, 10.234], [7.629, 0.604, 18.849]]}, "structure_after_r2SCAN": {"cell_angstrom": [10.5, 10.5, 28.0], "elements": "O O O O Si O Si O O O O O Si O O Si Si Si O Si Si O O O Si O Si O O Si O O O Si O O O O O Si Si O O Si O O O O O Si Si O O O O O O Si Si O Si O O O Si Si O O Si O O Si O Hf Hf O O O O O O O O O O O O Hf O O Hf Hf O O O Hf Hf O O Hf O Hf Hf O Hf Hf Hf Hf O O Hf O Hf O O O O O O O O O O Hf O O O O Hf Hf Hf Hf O O O O Hf O Hf O O Hf O O O O O Na Ca Na Ca O Ca Ca Ca Ca O O O", "tags": "010011110010000101000110111100010010000011101100100010111111000110101101212112222211122112221222111211121121112222121111211121222112122222212111111111111111111", "positions_angstrom": [[7.958, 3.794, 7.389], [5.611, 8.313, 9.941], [5.118, 6.359, 5.089], [9.864, 5.05, 5.838], [4.396, 8.507, 11.149], [0.942, 3.127, 9.612], [4.49, 3.398, 9.871], [6.412, 0.415, 11.812], [9.252, 0.925, 7.541], [0.346, 1.408, 5.408], [7.973, 2.513, 11.43], [6.62, 9.999, 7.403], [1.799, 3.466, 8.352], [5.679, 4.941, 7.178], [5.818, 0.955, 5.23], [0.579, 5.444, 15.423], [1.825, 1.175, 6.085], [4.776, 3.68, 12.757], [1.164, 7.209, 6.296], [4.845, 2.131, 5.781], [5.746, 4.946, 5.545], [6.055, 3.774, 9.443], [6.392, 4.239, 12.712], [1.703, 10.051, 6.091], [4.885, 0.937, 11.538], [5.232, 7.86, 12.361], [9.579, 6.217, 12.758], [8.928, 4.826, 12.054], [5.318, 7.782, 7.419], [0.31, 5.913, 6.87], [3.46, 8.271, 5.744], [3.908, 4.136, 13.967], [8.858, 8.914, 8.57], [5.643, 9.071, 8.352], [2.872, 7.819, 11.047], [2.117, 8.838, 8.169], [7.311, 4.863, 5.081], [4.976, 3.59, 5.029], [1.847, 2.175, 7.373], [2.095, 8.552, 6.571], [9.49, 7.512, 9.154], [0.934, 1.43, 12.196], [7.901, 0.572, 9.709], [9.296, 1.217, 5.911], [9.93, 5.641, 14.279], [3.401, 3.744, 8.766], [4.357, 10.012, 8.67], [9.771, 6.56, 7.896], [8.504, 6.727, 10.11], [6.4, 3.652, 7.862], [5.002, 7.804, 5.819], [8.697, 2.614, 5.335], [0.873, 9.317, 11.903], [8.28, 0.032, 5.362], [10.45, 0.2, 9.884], [9.045, 0.187, 12.109], [4.285, 4.193, 11.275], [9.16, -0.008, 8.85], [7.854, 0.906, 11.267], [0.426, 7.751, 9.862], [6.719, 10.214, 5.766], [3.318, 1.574, 5.507], [5.481, 2.404, 7.291], [4.613, 2.005, 12.753], [0.142, 0.233, 11.563], [8.514, 4.124, 5.893], [3.996, 10.094, 11.502], [6.064, 8.851, 5.141], [7.954, 3.612, 12.598], [8.257, 7.106, 13.007], [1.253, 4.799, 7.603], [1.233, 7.886, 11.228], [6.614, 1.893, 20.984], [9.09, 8.888, 18.616], [8.079, 1.89, 22.376], [10.345, 5.477, 16.928], [7.791, 2.051, 17.005], [1.361, 5.393, 20.987], [1.362, 8.897, 20.984], [1.364, 1.896, 20.993], [9.337, 8.906, 20.786], [4.125, 7.147, 22.743], [6.295, 7.049, 15.325], [0.861, 0.616, 15.168], [10.447, 8.861, 17.108], [6.932, 3.638, 22.806], [4.088, 8.907, 20.787], [1.041, 0.168, 17.02], [7.705, 5.28, 17.009], [4.124, 3.645, 22.753], [5.501, 7.141, 21.277], [8.084, 5.39, 22.375], [5.295, 3.604, 19.172], [1.687, 7.146, 22.796], [9.34, 1.894, 20.794], [5.495, 0.143, 21.276], [6.544, 3.628, 17.569], [5.268, 8.957, 17.102], [7.978, 3.67, 18.993], [10.746, 0.146, 21.278], [1.186, 3.929, 15.393], [6.52, 7.181, 17.29], [4.045, 8.817, 18.664], [6.937, 7.141, 22.802], [3.838, 5.384, 18.689], [6.631, 0.128, 17.017], [8.084, 8.895, 22.372], [4.029, 1.963, 18.67], [10.496, 0.178, 19.062], [2.46, 9.204, 17.455], [2.834, 5.393, 22.372], [6.611, 8.892, 20.987], [2.832, 1.894, 22.381], [9.371, 3.645, 22.75], [10.534, 3.721, 19.087], [1.68, 0.143, 22.805], [7.169, 0.089, 15.177], [2.806, 7.185, 18.91], [2.804, 3.592, 18.985], [10.373, 1.987, 17.14], [9.371, 0.142, 22.751], [10.538, 7.091, 19.077], [4.908, 0.154, 19.132], [9.109, 5.409, 18.625], [6.928, 0.143, 22.802], [2.321, 5.352, 17.375], [4.122, 0.146, 22.749], [1.683, 3.647, 22.808], [10.749, 7.146, 21.274], [9.078, 1.875, 18.673], [1.358, 7.327, 17.488], [10.748, 3.642, 21.282], [8.01, 7.078, 18.843], [9.338, 5.396, 20.79], [9.376, 7.147, 22.743], [4.091, 5.391, 20.79], [2.833, 8.898, 22.371], [4.089, 1.898, 20.795], [5.496, 3.639, 21.281], [2.434, 1.65, 17.462], [6.612, 5.389, 20.991], [1.353, 3.511, 17.548], [5.288, 7.152, 19.065], [5.301, 1.948, 17.136], [8.306, 3.217, 14.083], [0.504, 6.721, 12.173], [1.504, 6.77, 15.463], [9.665, 4.418, 9.746], [6.756, 8.705, 13.912], [3.845, 5.979, 15.18], [2.434, 0.186, 9.129], [7.764, 8.799, 17.077], [9.086, 1.416, 15.088], [7.62, 5.448, 14.772], [6.678, 6.5, 11.166], [2.028, 2.221, 13.938], [5.164, 5.249, 17.177], [4.522, 1.799, 10.216], [7.925, 0.164, 18.707]]}, "run_times": ["melt and quench of 2 cells with the learned potential PET-MAD, 64 runs (159 atoms): 2,047 to 5,089 s each on 4 vCPUs (AMD EPYC, Intel Xeon).", "r²SCAN relaxation, 128 runs (159 atoms): 94 to 1,174 s each on 16 vCPUs (AMD EPYC, Intel Xeon).", "HSE06 single point, 4 runs (159 atoms): 416 to 817 s each on 16 vCPUs (AMD EPYC, Intel Xeon)."]}